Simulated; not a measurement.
{"formula": "YScMg", "space_group": "I4mm", "property": "magnetic moments under pressure", "method": {"name": "r²SCAN, from cells of slightly less and more volume with the shape and atoms relaxed, at 0 K", "program": "dft", "known_error": "In our tests of r²SCAN on three strongly magnetic metals, the net moment's fall with pressure was within 12% of the measured one in two of them, but three times too small in YFe₂, and in 29 crystals whose d ln m/d ln V was 1 or more, another meta-GGA found no magnetic order in half, and typically differed by a factor of two in the rest."}, "notes": ["The remaining notes are on the crystal's structure and ground state.", "r²SCAN can give a metal moments that are too large, or that the real one lacks, and can choose the wrong order."], "structure": {"cell": {"a": 3.532, "c": 12.954}, "sites": [["Y", "2a", 0, 0, 0], ["Sc", "2a", 0, 0, 0.3232], ["Mg", "2a", 0, 0, 0.673]], "relaxed_in": "r²SCAN", "starting_structure": "a calculated one from the Alexandria database"}, "values": {"log_moment_slope_with_log_volume": 0.01, "hydrostatic_bulk_modulus_GPa": 46.2}, "ground_state": {"method": "r²SCAN", "program": "dft", "energy_above_hull_meV_per_atom": 47, "magnetic_order": "ferromagnetic"}, "notes_on_the_results": {"notes": ["With 2% less and more volume (steps of 0.02 in ln V), and the shape and atoms relaxed, in the same magnetic order, the pressure changes by +0.96 and −0.89 GPa, which is a bulk modulus of 46.2 GPa. Each 1% of volume changes a by 0.29% and c by 0.43%.", "The integral of the spin density's size, which is 0.38 μB per atom, changes by −0.01% when squeezed and by +0.01% when stretched, so d ln m/d ln V is 0.01. The net moment changes by −0.002 and +0.003 μB per formula unit."]}, "run_times": {"this_property": ["r²SCAN relaxation in a fixed cell, 5 runs (3 atoms, 2,700 k-points, spin-polarised): from 10 s (1 step) to 39 s (3 steps) on 16 vCPUs, summing to 98 s."]}}